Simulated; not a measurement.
{"formula": "Ca6Pd2Al", "space_group": "Immm", "property": "magnetic ground state among collinear orders", "method": {"name": "r²SCAN", "program": "dft", "known_error": "On metals with no moment on V to Ni or in an f shell in our tests, it told rightly whether a magnet has a net moment or is an antiferromagnet in 4 of 7, gave moments to 7 of 18 that have no magnetic order, and made weak magnets' moments several times too large. Its competing phases and elements may have used any of our builds. Put on one zero, their energies agreed within 0.13 meV per atom in nine of ten, but about one magnetic run in fifty ended in another state."}, "notes": ["The moments are spins alone, and a site's is that within a sphere whose radius is about 0.4 of its atom's shortest bond.", "A label such as Pd1 counts that element's sites, in the structure's order."], "caution": "Some of these results are doubtful; see the notes after them.", "values": {"magnetic_order": "ferromagnetic", "kind_of_order_is_decided_in_this_method": true, "net_moment_μB_per_formula_unit": 0.63, "magnetisation_T": 0.028, "site_moments_μB": {"Pd1": 0.05, "Al1": 0.08, "Al2": 0.07}, "spin_polarisation_at_fermi_level_percent": -17, "list_of_orders": [{"order": "parallel spins", "energy_meV_per_magnetic_atom": 0}, {"order": "no moments", "energy_meV_per_magnetic_atom": 9.7}]}, "structure": {"cell": {"a": 9.699, "b": 9.711, "c": 11.111}, "sites": [["Ca", "8l", 0, 0.1809, 0.158], ["Ca", "8m", 0.3095, 0, 0.247], ["Ca", "8n", 0.3216, 0.2936, 0], ["Pd", "4e", 0.2228, 0, 0], ["Pd", "4i", 0, 0, 0.3689], ["Al", "2b", 0, 0.5, 0.5], ["Al", "2d", 0.5, 0, 0.5]], "relaxed_in": "r²SCAN", "starting_structure": "a calculated one from the Alexandria database"}, "ground_state": {"method": "r²SCAN", "program": "dft", "energy_above_hull_meV_per_atom": 31}, "notes_on_the_results": {"notes": ["By their coarse meshes of k-points, the list's energies can be several meV off.", "The polarisation is averaged over about 0.1 eV, and is negative since it favours the minority spin.", "DFT often gives a metal weak moments that the real one lacks, so this one's may not be real.", "This is the lowest state found from six collinear starts. The list's distances and energies, per magnetic atom, are from rougher runs with fewer k-points, on the structure relaxed from parallel spins. With the full k-points, and relaxed only where that promised a gain, the best other state lies 15.4 meV per magnetic atom higher. Most of the moment lies outside the spheres of the atoms that count as magnetic, so these energies aren't couplings between those atoms' spins. The atoms that count as magnetic here are half of the Pd."]}}